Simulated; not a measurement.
{"conductor": "Pt (fcc)", "space_group": "Fm-3m (225)", "shape": "a free-standing (111) film", "atoms_in_the_bare_cut's_repeat": "Pt", "nominal_thickness_nm_at_PBEsol's_lattice": 0.23, "series": ["The (111) films of Pt (fcc)"], "about": "The ballistic conductance counts the channels that are open along the current, with the atoms at rest. It's the most that this perfect periodic structure could pass, with ideal contacts, and isn't a resistivity: a real line conducts far less once it's longer than a mean free path, and roughness can scatter its surface's states most.", "method": "Plane-wave PAW DFT in VASP, in PBEsol, r²SCAN, RPBE and PBEsol+SOC, at 450 eV, with the datasets Pt, about 15 Å of vacuum and no dipole correction. The structure is PBEsol's, and in r²SCAN and RPBE it's scaled evenly to that method's own bulk volume, without being relaxed again. PBEsol+SOC adds spin–orbit coupling to PBEsol's converged potential, without further self-consistency. The self-consistent run, which gives the work function, has a Gaussian smearing of 0.06 eV, and k-points that span 60 Å or more. In its fixed potential we took the bands and their slopes at 1140 k-points in PBEsol, on a mesh that is 4 times as fine near the Fermi level. Our own script then continued each level linearly across its cell of that mesh, found the chemical potential at 300 K, and averaged the number of open channels over the electrons' energies. The bulk's values are calculated likewise, along the same direction. The nominal thickness is that of a layer that holds the conductor's atoms at the bulk's mean volume for an atom. The excess energy is at 0 K, over as much of the bulk crystal as its atoms make. 1 fΩ m² is 10⁻¹⁵ Ω m², and one quantum is 77.5 µS.", "structure_found_by": "It's a flat cut through the crystal. It keeps PBEsol's bulk lattice along its plane, in the shortest repeat. PBEsol relaxed all its atoms, both as cut and from a shaken start with no symmetry. The shaken one ended no lower, to within 3 meV, so PBEsol then relaxed the other. Longer repeats and other packings weren't searched, so it needn't be the lowest form, and a real film might reconstruct or break up. PBEsol's relaxation has 0.1 eV of smearing, and k-points that span 40 Å or more. With those it also tried a start with parallel moments. No moment of 0.1 μB stayed that lowers the cell by 3 meV, so the final runs start with no spin.", "tests": "Our sums gave free electrons' exact conductance within 1% in one, two and three dimensions, but they can miscount at a node or a small gap, usually upwards, unless the mesh there is very fine. Several metals' bulk conductances are within about 1% of those that a second code, our DFT code, gave by another method, and CoSi's and CuAl2's within 3%. A finer mesh moved most tested bulks' by at most about 1%. In seven films, of Cu, Ru, Mo, NiAl, MoP, CoSi and NbAs, a cutoff of 600 eV, 5 Å more vacuum, denser k-points or a finer mesh for the bands moved r²SCAN's conductance by at most 1.1%, its excess energy by 0.4% and its work function by 0.03 eV (0.7%). ", "lab_check": "The conductance hasn't been checked against measurements. The work functions missed our check, on 24 clean faces of ten elements, in films of 1.5 nm or more, against Derry, Kern and Worth's recommended values (as arXiv:1902.07811 quotes them). On average r²SCAN's were 0.28 eV (5.9%) off, PBEsol's 0.20 eV (4.2%) and RPBE's 0.41 eV (8.7%), mostly too low, where our mark was 5%. Their changes between faces were 38 to 43% off, against a mark of 35%, though about 89% had the right sign.", "results": {"PBEsol": {"ballistic_conductance_along": {"[10-1]": {"in_quanta_of_2e2_over_h_per_nm_of_width": 8.05, "per_area_of_the_cross_section_per_fOhm_m2": 2.76, "the_bulk's_per_fOhm_m2": 2.14, "over_the_bulk's": 1.29, "quanta_with_the_chemical_potential_shifted_by_eV": {"-0.2": 9.79, "-0.1": 8.66, "+0.1": 7.43, "+0.2": 6.71}, "conductivity_over_the_bulk's_if_all_states_had_one_lifetime": 1.88}, "[1-21]": {"in_quanta_of_2e2_over_h_per_nm_of_width": 7.65, "per_area_of_the_cross_section_per_fOhm_m2": 2.62, "the_bulk's_per_fOhm_m2": 2.17, "over_the_bulk's": 1.21, "quanta_with_the_chemical_potential_shifted_by_eV": {"-0.2": 9.4, "-0.1": 8.26, "+0.1": 7.08, "+0.2": 6.44}, "conductivity_over_the_bulk's_if_all_states_had_one_lifetime": 1.88}}, "density_of_states_at_the_chemical_potential_per_eV_and_atom_of_the_conductor": 2.03, "the_bulk's_density_of_states": 2.0, "work_function_eV": 6.79, "excess_energy_eV_per_atom": 1.46, "excess_energy_per_nominal_surface_J_m2": 1.76}, "r²SCAN": {"lengths_scaled_by": 1.0068, "ballistic_conductance_along": {"[10-1]": {"in_quanta_of_2e2_over_h_per_nm_of_width": 7.99, "per_area_of_the_cross_section_per_fOhm_m2": 2.72, "the_bulk's_per_fOhm_m2": 2.03, "over_the_bulk's": 1.34, "quanta_with_the_chemical_potential_shifted_by_eV": {"-0.2": 9.04, "-0.1": 8.56, "+0.1": 7.37, "+0.2": 6.59}, "conductivity_over_the_bulk's_if_all_states_had_one_lifetime": 1.98}, "[1-21]": {"in_quanta_of_2e2_over_h_per_nm_of_width": 7.61, "per_area_of_the_cross_section_per_fOhm_m2": 2.59, "the_bulk's_per_fOhm_m2": 2.06, "over_the_bulk's": 1.26, "quanta_with_the_chemical_potential_shifted_by_eV": {"-0.2": 8.71, "-0.1": 8.18, "+0.1": 7.04, "+0.2": 6.35}, "conductivity_over_the_bulk's_if_all_states_had_one_lifetime": 1.98}}, "density_of_states_at_the_chemical_potential_per_eV_and_atom_of_the_conductor": 2.02, "the_bulk's_density_of_states": 1.97, "work_function_eV": 6.79, "excess_energy_eV_per_atom": 1.353, "excess_energy_per_nominal_surface_J_m2": 1.61}, "RPBE": {"lengths_scaled_by": 1.0189, "ballistic_conductance_along": {"[10-1]": {"in_quanta_of_2e2_over_h_per_nm_of_width": 7.94, "per_area_of_the_cross_section_per_fOhm_m2": 2.67, "the_bulk's_per_fOhm_m2": 2.01, "over_the_bulk's": 1.33, "quanta_with_the_chemical_potential_shifted_by_eV": {"-0.2": 9.95, "-0.1": 8.58, "+0.1": 7.25, "+0.2": 6.36}, "conductivity_over_the_bulk's_if_all_states_had_one_lifetime": 1.92}, "[1-21]": {"in_quanta_of_2e2_over_h_per_nm_of_width": 7.56, "per_area_of_the_cross_section_per_fOhm_m2": 2.54, "the_bulk's_per_fOhm_m2": 2.04, "over_the_bulk's": 1.25, "quanta_with_the_chemical_potential_shifted_by_eV": {"-0.2": 9.59, "-0.1": 8.18, "+0.1": 6.94, "+0.2": 6.13}, "conductivity_over_the_bulk's_if_all_states_had_one_lifetime": 1.92}}, "density_of_states_at_the_chemical_potential_per_eV_and_atom_of_the_conductor": 2.26, "the_bulk's_density_of_states": 2.21, "work_function_eV": 6.47, "excess_energy_eV_per_atom": 1.034, "excess_energy_per_nominal_surface_J_m2": 1.2}, "PBEsol+SOC": {"ballistic_conductance_along": {"[10-1]": {"in_quanta_of_2e2_over_h_per_nm_of_width": 6.55, "per_area_of_the_cross_section_per_fOhm_m2": 2.24, "the_bulk's_per_fOhm_m2": 1.76, "over_the_bulk's": 1.27, "quanta_with_the_chemical_potential_shifted_by_eV": {"-0.2": 5.54, "-0.1": 4.55, "+0.1": 6.51, "+0.2": 5.99}, "conductivity_over_the_bulk's_if_all_states_had_one_lifetime": 1.11}, "[1-21]": {"in_quanta_of_2e2_over_h_per_nm_of_width": 6.39, "per_area_of_the_cross_section_per_fOhm_m2": 2.19, "the_bulk's_per_fOhm_m2": 1.77, "over_the_bulk's": 1.23, "quanta_with_the_chemical_potential_shifted_by_eV": {"-0.2": 5.68, "-0.1": 4.57, "+0.1": 6.2, "+0.2": 5.7}, "conductivity_over_the_bulk's_if_all_states_had_one_lifetime": 1.11}}, "density_of_states_at_the_chemical_potential_per_eV_and_atom_of_the_conductor": 3.37, "the_bulk's_density_of_states": 1.74}}, "agreement_on_the_conductance_per_area": {"[10-1]": {"range_across_methods_as_percent_of_their_mean": 20, "it_is": "above the bulk's in every method"}, "[1-21]": {"range_across_methods_as_percent_of_their_mean": 17, "it_is": "above the bulk's in every method"}}, "inside_the_film": {"about": "In PBEsol. The shares of the conductance along [10-1] weigh each state by its projections on the atoms' spheres, which favour d orbitals.", "layers": 1, "percent_of_the_conductance_by_layer_from_the_top": [["Pt", 100.0]]}, "structure_in_PBEsol": {"repeat_A": [[2.7698, 0.0, 0.0], [1.3849, 2.3988, 0.0]], "currents'_directions": {"[10-1]": [1.0, 0.0, 0.0], "[1-21]": [0.0, -1.0, 0.0]}, "atoms_A": [["Pt", 0.0, 0.0, 7.5]]}, "run_times": ["PBEsol relaxation of a bulk crystal, in VASP, 2 runs (1 atoms): 8 to 11 s each on 16 vCPUs (AMD EPYC).", "PBEsol bands of a bulk crystal, in VASP (1 atoms): 111 s on 16 vCPUs (AMD EPYC).", "r²SCAN relaxation of a bulk crystal, in VASP, 2 runs (1 atoms): 14 to 28 s each on 16 vCPUs (AMD EPYC).", "r²SCAN bands of a bulk crystal, in VASP (1 atoms): 319 s on 16 vCPUs (AMD EPYC).", "RPBE relaxation of a bulk crystal, in VASP, 2 runs (1 atoms): 6 to 22 s each on 16 vCPUs (AMD EPYC).", "RPBE bands of a bulk crystal, in VASP (1 atoms): 39 s on 16 vCPUs (AMD EPYC).", "PBEsol bands with spin–orbit coupling of a bulk crystal, in VASP (1 atoms): 564 s on 16 vCPUs (AMD EPYC).", "PBEsol relaxation of a film, in VASP, 3 runs (1 atoms): 5 to 17 s each on 16 vCPUs (AMD EPYC, Intel Xeon).", "PBEsol single point of a film, in VASP (1 atoms): 23 s on 16 vCPUs (AMD EPYC).", "PBEsol bands of a film, in VASP (1 atoms): 65 s on 16 vCPUs (AMD EPYC).", "PBEsol single point of a bulk crystal, in VASP (1 atoms): 41 s on 16 vCPUs (AMD EPYC).", "r²SCAN bands of a film, in VASP (1 atoms): 242 s on 16 vCPUs (AMD EPYC).", "r²SCAN single point of a bulk crystal, in VASP (1 atoms): 48 s on 16 vCPUs (AMD EPYC).", "RPBE bands of a film, in VASP (1 atoms): 82 s on 16 vCPUs (AMD EPYC).", "RPBE single point of a bulk crystal, in VASP (1 atoms): 27 s on 16 vCPUs (Intel Xeon).", "PBEsol bands with spin–orbit coupling of a film, in VASP (1 atoms): 320 s on 16 vCPUs (AMD EPYC)."]}